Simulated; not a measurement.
{"formula": "Sr3GeO5", "space_group": "I4/mcm", "property": "orbital make-up of the electronic states", "method": {"name": "r²SCAN, with Löwdin's projections of the states", "program": "our DFT code", "known_error": "In our tests on 61 crystals, our DFT code and VASP agreed within 0.05 eV on a centre and 1 point on a share nine times in ten, but another choice of orbitals often changes a share by 10 to 60% of itself, and typically moves a centre by 0.1 eV, or by 0.3 for an early metal's d and 0.7 for a metal's p."}, "notes": ["Our DFT code projects the states on free atoms' orbitals, made orthogonal by Löwdin's method, and our own script averages over energy, so counts and shares are approximate.", "A shell's centre is the mean energy of the middle 80% of its filled states, over all its element's atoms, and its marks are the means around their 10% and 90% points. Its count includes its share of the bonds, so a formally empty shell has one too.", "What a shell has below the lowest energy that is counted, as in the 2s bands of N, O and F, is left out, so its count can be short.", "Energies are from the valence-band top, and states are counted down to −12 eV, or −17 for Ge 4s. A shell may have gaps between its marks, so its centre is a mean and needn't be a level. Weight in a distant band can pull a mark far out, and the centre too.", "The shares of the highest filled and the lowest empty state are means over any states that are degenerate with them. Those within 0.3 eV can differ, since a flatter band nearby can outweigh that state.", "The empty d shell of Sr is projected on for the shares, and not for the counts.", "The d shell of Sr is wide enough to take in part of the neighbours' states, so its weight in the filled states can be too high.", "The remaining notes are on the crystal's structure and ground state.", "The gap in r²SCAN is typically 20 to 30% too narrow, by our tests."], "caution": "Some of these results are doubtful; see the notes after them.", "structure": {"cell": {"a": 6.882, "c": 11.233}, "sites": [["Sr", "4a", 0, 0, 0.25], ["Sr", "8h", 0.1803, 0.6803, 0], ["Ge", "4b", 0, 0.5, 0.25], ["O", "4c", 0, 0, 0], ["O", "16l", 0.1408, 0.6408, 0.347]], "relaxed_in": "r²SCAN", "starting_structure": "a guess, made by putting other elements into a known structure and scaling its cell"}, "values": {"filled_shells": {"Ge 4s": {"electrons_per_atom": 0.5, "centre_eV": -7.48, "lower_mark_eV": -8.6, "upper_mark_eV": -7.4}, "Ge 4p": {"electrons_per_atom": 1.0, "centre_eV": -4.76, "lower_mark_eV": -5.0, "upper_mark_eV": -4.3}, "O 2p": {"electrons_per_atom": 5.2, "centre_eV": -2.63, "lower_mark_eV": -5.2, "upper_mark_eV": -0.5}}, "shares_within_0.3_eV_of_the_valence_band_top_percent": {"O 2p": 90, "Sr 4d": 6, "the rest": 4}, "shares_within_0.3_eV_of_the_conduction_band_bottom_percent": {"O 2p": 12, "Sr 4d": 7, "Ge 4s": 7, "the rest": 73}, "shares_of_the_highest_filled_state_percent": {"O 2p": 92, "Sr 4d": 3, "the rest": 4}, "shares_of_the_lowest_empty_state_percent": {"O 2p": 9, "Ge 4s": 7, "Sr 4d": 6, "the rest": 77}}, "ground_state": {"method": "r²SCAN", "program": "our DFT code", "energy_above_hull_meV_per_atom": 24, "magnetic_order": "none"}, "notes_on_the_results": {"notes": ["The rest of the states lies in shells that aren't named, such as most elements' outer s, or in no orbital, as between the atoms. At the conduction-band bottom it is so large that the named shells are a poor description. Most metals' empty p shells aren't projected on, so their neighbours' counts and shares take in part of that weight.", "The remaining notes are on the crystal's structure and ground state.", "Another structure of this formula, one from the Materials Project in space group P4/ncc, lies 18 meV per atom below the crystal."]}, "run_times": {"this_property": ["Our DFT code, r²SCAN single point with density of states, 2 runs (18 atoms, 5×5×5 k-mesh, 10×10×10 k-mesh for the density of states): 19 s each on 16 vCPUs (AMD EPYC).", "Of these, the runs added for the analysis of the shells (methods run: r²SCAN) used 5.1 vCPU-minutes.", "Of these, the runs added for the analysis of the band edges (methods run: r²SCAN) used 5.1 vCPU-minutes.", "A calculation may also rest on runs that weren't added for it."]}}